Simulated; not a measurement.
{"formula": "MgSiB", "space_group": "R3m", "property": "optical response and colour of a metal", "method": {"name": "r²SCAN", "program": "dft", "known_error": "In our tests on 21 metals, its reflectance near 633 nm missed the measured one by 4 percentage points in the median, but by 19 to 28 in copper, TiN and AuAl₂, and in an earlier test by 38 in VN."}, "notes": ["The spectrum is that of independent particles, without local fields or spin–orbit coupling. The free electrons' damping isn't calculated, but taken as 0.1 eV. The transitions between bands are smeared by 0.1 eV, and their lifetimes, which would smooth peaks and dips, are left out.", "A reflectance is a flat surface's at normal incidence, and the colour is that of its mirror reflection in daylight. They and ε are means over polarisations. The film is free-standing and has that mean ε, and the sunlight is AM1.5G. The sphere is far smaller than the wavelength, and a value for a range is a mean over photon energy. The dip is the lowest clear local minimum from 390 to 750 nm, and its place is only rough.", "The lowest plasmon is taken as the first energy at which ε₁ rises through zero with an ε₂ under 2, or under 5 if that zero is sharp. The strongest peak of energy loss can lie far higher. Over 8 eV ε₁ often grazes zero, so the plasmon can be many eV wide, and another zero could have counted. Its energy hasn't been tested against measurement."], "structure": {"cell": {"a": 3.42, "c": 12.438}, "sites": [["Mg", "3a", 0, 0, 0], ["Si", "3a", 0, 0, 0.497], ["B", "3a", 0, 0, 0.7996]], "relaxed_in": "r²SCAN", "starting_structure": "a calculated one from the Alexandria database"}, "values": {"unscreened_plasma_energy_of_free_electrons_eV": 6.44, "least_unscreened_plasma_energy_over_polarisations_eV": 5.83, "polarisation_of_plasmon_and_onset": "along c", "lowest_plasmon_eV": 17.43, "interband_onset_eV": 1.45, "reflectance_percent": {"450 nm": 44, "550 nm": 37, "633 nm": 29, "650 nm": 29}, "permittivity_at_633_nm": {"ε1": 4.4, "ε2": 6.1}, "dip_in_reflectance": {"wavelength_nm": 650, "reflectance_percent": 29}, "interband_ε2": {"0.5 eV": 0.0, "0.75 eV": 0.0, "1 eV": 0.03, "1.25 eV": 0.07, "1.5 eV": 1.5, "2 eV": 5.9, "3 eV": 12, "5 eV": 15}, "colour_CIELAB": {"L*": 66, "a*": -3, "b*": -10, "C*": 11}, "sunlight_absorbed_by_an_opaque_piece_percent": 44, "daylight_through_a_10_nm_film_percent": 42, "width_of_hyperbolic_range_eV": 0.0, "absorption_of_a_small_sphere_in_water_um2_per_um3": {"400 to 700 nm": 16, "700 to 1350 nm": 15}, "mean_interband_ε2_from_800_to_2500_nm": 0.24}, "ground_state": {"method": "r²SCAN", "program": "dft", "energy_above_hull_meV_per_atom": 103, "magnetic_order": "none"}, "notes_on_the_results": {"notes": ["The free electrons' plasma energy is 6.44 eV (5.8 across c and 7.5 along c). The plasmon is given for light polarised along c, where the crystal conducts best. That polarisation's ε₁ first rises through zero at 1.91 eV, but with an ε₂ of 6.3 that is too damped to count as a plasmon. The lowest zero that is sharp, or has little loss, is the plasmon at 17.43 eV. By axis, the lowest plasmons are: 1.50 eV across c and none under 8 eV (a zero at 1.91 eV is too damped) along c.", "Up to 8 eV, the mean ε₂ of the transitions between bands has local peaks of 15 at 2.8 eV and 21 at 5.2 eV. For light polarised along c, the ε₂ of the transitions between bands first reaches 1 at 1.45 eV. A clear window, in which it stays under 1 just above the plasmon, is looked for only where the plasmon lies under 5 eV.", "At 633 nm, depending on the polarisation, it reflects 28% across c and 32% along c, a contrast of 5 points by the unrounded values.", "Between 0.5 and 5 eV, a small sphere of it in water absorbs with its most prominent peak at 1.38 eV, where its cross-section for each volume is 58 μm² per μm³ and ε is −3.8 + 1.7i for the polarisation that absorbs most. The sphere's plasmon needs ε₁ near −3.5 and a small ε₂.", "From 3.92 eV to 5.24 eV, ε₁ is negative for one polarisation and positive for another, and that is the widest of several such stretches. But to count as hyperbolic it has to be larger in size than ε₂ in both, and no such range is 0.05 eV wide. Within that stretch it comes nearest at 4.88 eV, where ε is 8.7 + 19i across c and −2.5 + 6.0i along c.", "The remaining notes are on the crystal's structure and ground state.", "The crystal's relaxation began in space group Cm with 3 atoms in the primitive cell, and ended within 0.03 Å of the higher symmetry of space group R3m."]}, "run_times": {"this_property": ["r²SCAN single point with independent-particle optics (3 atoms, 1,521 k-points, 23 bands, k·p interpolation between the k-points): 42 s on 4 vCPUs (Intel Xeon)."]}}